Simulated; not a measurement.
{"formula": "HoNi4Cd", "space_group": "F-43m", "property": "orbital make-up of the electronic states", "method": {"name": "r²SCAN, with Löwdin's projections of the states", "program": "our DFT code", "known_error": "In our tests on 61 crystals, our DFT code and VASP agreed within 0.05 eV on a centre and 1 point on a share nine times in ten, but another choice of orbitals often changes a share by 10 to 60% of itself, and typically moves a centre by 0.1 eV, or by 0.3 for an early metal's d and 0.7 for a metal's p."}, "notes": ["Our DFT code projects the states on free atoms' orbitals, made orthogonal by Löwdin's method, and our own script averages over energy, so counts and shares are approximate.", "A shell's centre is the mean energy of the middle 80% of its filled states, over all its element's atoms, and its marks are the means around their 10% and 90% points. Its count includes its share of the bonds, so a formally empty shell has one too.", "In our tests against measurement (in arXiv:1505.05245 and arXiv:2007.11150), r²SCAN put the d states of Zn and Cd 1.6 to 3.2 eV too high.", "Energies are from the Fermi level, and states are counted down to −12 eV, or −17 for Ho 5d and Cd 4d. A shell may have gaps between its marks, so its centre is a mean and needn't be a level. Weight in a distant band can pull a mark far out, and the centre too.", "Densities of states are of both spins, and are converged to about 5%, except beside narrow peaks and in dips. Those at the Fermi level are averaged over about 0.1 eV, so beside a steep edge they take in its tail.", "The rest of the states lies in shells that aren't named, such as most elements' outer s, or in no orbital, as between the atoms. Most metals' empty p shells aren't projected on, so their neighbours' counts and shares take in part of that weight.", "The d shell of Ho is wide enough to take in part of the neighbours' states, so its weight in the filled states and at the Fermi level can be too high.", "The remaining notes are on the crystal's structure and ground state.", "Ho is calculated as trivalent, with its 4f electrons held in the core, so their moment and levels are left out. Its PAW file is pslibrary's, regenerated with an added f projector that was set by agreement with VASP."], "caution": "The crystal's structure or ground state is in some doubt; see the notes after the results.", "values": {"filled_shells": {"Ho 5d": {"electrons_per_atom": 2.7, "centre_eV": -2.67, "lower_mark_eV": -5.5, "upper_mark_eV": -0.7}, "Ni 3d": {"electrons_per_atom": 8.9, "centre_eV": -1.74, "lower_mark_eV": -3.2, "upper_mark_eV": -0.6}, "Cd 4d": {"electrons_per_atom": 9.9, "centre_eV": -9.14, "lower_mark_eV": -9.2, "upper_mark_eV": -9.1}}, "states_at_the_fermi_level_per_eV_per_atom": 0.52, "mean_states_per_eV_per_atom_in_ranges_from_the_fermi_level": {"−1.5 to 0 eV": 1.9, "−0.3 to 0 eV": 0.88, "0 to 0.3 eV": 0.49, "0 to 1.5 eV": 0.51}, "shares_at_the_fermi_level_percent": {"Ni 3d": 81, "Ho 5d": 5, "the rest": 14}, "states_at_the_fermi_level_per_eV_per_atom_of_its_element": {"Ho 5d": 0.17, "Ni 3d": 0.63, "Cd 4d": 0.004}}, "structure": {"cell": {"a": 6.939}, "sites": [["Ho", "4a", 0, 0, 0], ["Ni", "16e", 0.624, 0.624, 0.624], ["Cd", "4c", 0.25, 0.25, 0.25]], "relaxed_in": "r²SCAN", "starting_structure": "a calculated one from the Materials Project"}, "ground_state": {"method": "r²SCAN", "program": "our DFT code", "energy_above_hull_meV_per_atom": 0, "magnetic_order_without_4f_moments": "ferromagnetic", "kind_of_order_is_decided_in_this_method": false}, "notes_on_the_results": {"notes": ["Within 1.5 eV of the Fermi level the density of states, per eV and atom and averaged over about 0.1 eV, is highest (3.23) at −0.85 eV. It stays above half of that from −2.68 to −0.63 eV, which reaches beyond those 1.5 eV. Within 1.5 eV of the Fermi level it is lowest (0.39) at the upper end of that range.", "The remaining notes are on the crystal's structure and ground state.", "The magnetic order is undecided, since the lowest states are too close to rank with confidence. DFT often gives a metal weak moments, outside its 4f shells, that the real one lacks, so this one's may not be real."]}, "run_times": {"this_property": ["Our DFT code, r²SCAN single point with density of states (6 atoms, 9×9×9 k-mesh, 16×16×16 k-mesh for the density of states, spin-polarised): 87 s on 4 vCPUs (AMD EPYC)."]}}